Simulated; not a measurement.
{"formula": "PdCr2Ta4Se12", "space_group": "C2/m", "property": "plasma frequency and Fermi velocity", "method": {"name": "r²SCAN+rVV10", "program": "The DFT code and BoltzTraP2 26.3.1", "known_error": "In our tests on 28 metals, its plasma frequencies missed the measured ones by 13% in the median and were mostly too high, most of all in the magnets Fe and FeSn, at 1.7 and 2.6 times the measured."}, "notes": ["BoltzTraP2 interpolated the bands from 421 irreducible k-points. The sums over the Fermi surface are at 300 K, without spin–orbit coupling. The plasma frequency is Drude's, unscreened. All electrons are taken to have one mean free path λ, which isn't calculated. Correlations that make electrons heavier are left out.", "These are the figures of the magnetic order that is given, and can change much with that order.", "The remaining notes are on the crystal's structure and ground state.", "Without a U, r²SCAN+rVV10 can turn an insulating sulfide or selenide with moments into a metal, as r²SCAN did GaV₄S₈ in our tests, though most such metals had no gap in HSE06 either.", "r²SCAN+rVV10 can give a metal moments that are too large, or that the real one lacks, and can choose the wrong order."], "caution": "The crystal's structure or ground state is in some doubt; see the notes after the results.", "values": {"plasma_frequency_eV": 1.82, "rms_fermi_velocity_1e5_m_per_s": 3.31, "resistivity_times_mean_free_path_1e-16_ohm_m2": 56.1, "lowest_plasma_frequency_eV": 0.66, "highest_plasma_frequency_eV": 2.72, "resistivity_times_mean_free_path_along_best_axis_1e-16_ohm_m2": 27.0, "resistivity_times_mean_free_path_along_worst_axis_1e-16_ohm_m2": 295, "spin_polarisation_of_current_percent": -36}, "structure": {"cell": {"a": 13.456, "b": 3.484, "c": 18.76, "beta": 106.09}, "sites": [["Pd", "2a", 0, 0, 0], ["Cr", "4i", 0.0272, 0, 0.287], ["Ta", "4i", 0.3327, 0, 0.5779], ["Ta", "4i", 0.4875, 0, 0.8487], ["Se", "4i", 0.0246, 0, 0.4153], ["Se", "4i", 0.12, 0, 0.9224], ["Se", "4i", 0.1357, 0, 0.1174], ["Se", "4i", 0.314, 0, 0.4361], ["Se", "4i", 0.3402, 0, 0.7187], ["Se", "4i", 0.3967, 0, 0.2403]], "relaxed_in": "r²SCAN+rVV10", "starting_structure": "a calculated one from the Open Quantum Materials Database"}, "ground_state": {"method": "r²SCAN+rVV10", "program": "dft", "energy_above_hull_meV_per_atom": 61, "magnetic_order": "ferromagnetic", "kind_of_order_is_decided_in_this_method": false}, "notes_on_the_results": {"notes": ["The plasma frequency is 2.72 eV along b, 1.44 at 7° from the normal to the ab plane and 0.66 at 7° from a, with a root mean square of 1.82.", "The resistivity times λ is 27.0 × 10⁻¹⁶ Ω m² along b, 76.4 at 8° from the normal to the ab plane and 295 at 8° from a, with a harmonic mean of 56.1.", "The mean plasma frequency is 1.03 eV for the majority spin and 1.50 eV for the minority spin, which add in squares. In these sums the two spins have 0.03 and 0.23 states per eV and atom, with root-mean-square velocities of 5.61 and 2.90 × 10⁵ m/s. With one relaxation time, the current's spin polarisation is 36%, in favour of the minority spin.", "The remaining notes are on the crystal's structure and ground state.", "The magnetic order is undecided, since the lowest states are too close to rank with confidence."]}, "run_times": {"this_property": ["r²SCAN+rVV10 single point with band energies, 5 runs (19 atoms, 320 k-points, spin-polarised): from 62 s (bands at 62 k-points) to 5.2 min (bands at 320 k-points) on 16 vCPUs, summing to 17 min.", "BoltzTraP2, band interpolation and Boltzmann transport, 3 runs (19 atoms, 11 bands): from 3 s (62 irreducible k-points) to 4 s (421 irreducible k-points) on 4 vCPUs (Intel Xeon), summing to 10 s.", "Together these used 4.4 vCPU-hours."]}}